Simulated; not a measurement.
{"formula": "CsMoSbO6", "space_group": "Ima2", "property": "relaxed structure and formation energy", "method": {"name": "r²SCAN", "program": "dft", "known_error": "On oxides and halides in our tests, it missed measured formation enthalpies by 0.07 eV per atom and volumes by 1% on average. Its competing phases and elements may have used any of our builds. Put on one zero, their energies agreed within 0.13 meV per atom in nine of ten, but about one magnetic run in fifty ended in another state."}, "notes": ["A learned potential took the relaxation's first steps, and DFT finished it. No distortion of lower symmetry was looked for, except any that an order of spins or orbitals brings, so the crystal may be unstable against one.", "The values with spin–orbit coupling rest on a further run, with no atom moved. All the others leave it out.", "The hull is built from a list of measured and predicted phases of these elements, in the same method. Most of those were relaxed by a learned potential and then loosely by DFT, which in a few left the potential's cell as it was.", "In our tests the cohesive energies of 22 transition metals missed by 0.4 eV per atom on average, and a compound carries its elements' errors in proportion.", "A label such as O1 counts that element's sites, in the structure's order.", "The formation energy is relative to bcc Cs, bcc Mo, rhombohedral Sb and O₂ molecules.", "Our list of phases has no other structure of this formula, so none was compared.", "The gap in r²SCAN is typically 20 to 30% too narrow, by our tests."], "values": {"formation_energy_eV_per_atom": -1.989, "energy_above_hull_meV_per_atom": 0, "cohesive_energy_eV_per_atom": 4.87, "band_gap_eV": 2.87, "gap_is_direct": false, "least_direct_gap_eV": 2.93, "density_g_per_cm3": 5.36, "volume_Å3_per_atom": 15.37, "magnetic_order": "none", "formation_energy_with_spin_orbit_eV_per_atom": -1.985, "band_gap_with_spin_orbit_eV": 2.87, "least_direct_gap_with_spin_orbit_eV": 2.89, "dimensions_of_bonding": 3, "is_polar": true, "nearest_neighbours_Å": {"Mo–O": 1.74, "Sb–O": 1.95, "Cs–O": 3.02}, "neighbours": {"Cs": "15 O at 3.02 to 3.70 Å [2 more O at 3.87 Å]", "Mo": "6 O (5 at 1.74 to 1.90 and 1 at 2.30 Å) [MoO₆ octahedron, uneven bonds, angles 82 to 99°]", "Sb": "6 O (2 at 1.95, 2 at 1.98 and 2 at 1.99 Å) [SbO₆ octahedron]", "O1": "2 Sb at 1.95 Å (134° apart) and 2 Cs at 3.02 and 3.65 Å", "O2": "2 Mo at 1.74 and 2.30 Å (139° apart) and 3 Cs (1 at 3.15 and 2 at 3.64 Å)", "O3": "1 Mo at 1.89 Å, 1 Sb at 1.99 Å (Mo–O–Sb 147°) and 2 Cs at 3.39 and 3.58 Å", "O4": "1 Mo at 1.90 Å, 1 Sb at 1.98 Å (Mo–O–Sb 136°) and 1 Cs at 3.17 Å"}, "shortest_distances_of_other_pairs_Å": {"Sb–Sb": 3.6, "Mo–Sb": 3.6, "Mo–Mo": 3.78}, "lowest_mixture_of_other_formulas": [{"formula": "Cs2Sb4O11", "space_group": "C2/m", "share_of_atoms": 0.472, "formation_energy_eV_per_atom": -1.69}, {"formula": "Cs2Mo5O16", "space_group": "C2/c", "share_of_atoms": 0.319, "formation_energy_eV_per_atom": -2.172, "structure_is_from": "the Materials Project"}, {"formula": "Cs2Mo3O10", "space_group": "C2/c", "share_of_atoms": 0.208, "formation_energy_eV_per_atom": -2.223, "structure_is_from": "the Materials Project"}], "energy_above_that_mixture_meV_per_atom": -34}, "structure": {"cell": {"a": 7.192, "b": 10.185, "c": 7.553}, "sites": [["Cs", "4b", 0.25, 0.1291, 0], ["Mo", "4b", 0.25, 0.7381, 0.2644], ["Sb", "4a", 0, 0, 0.4785], ["O", "4b", 0.25, 0.0745, 0.4772], ["O", "4b", 0.25, 0.6802, 0.481], ["O", "8c", 0.0651, 0.6279, 0.167], ["O", "8c", 0.0649, 0.6307, 0.7937]], "relaxed_in": "r²SCAN", "before_relaxation": {"source": "a guess, made by putting other elements into another crystal's structure, and relaxing or resizing it with learned potentials", "space_group": "Ima2", "cell": {"a": 7.187, "b": 10.182, "c": 7.59}, "sites": [["Cs", "4b", 0.25, 0.131, 0], ["Mo", "4b", 0.25, 0.7365, 0.2632], ["Sb", "4a", 0, 0, 0.4746], ["O", "4b", 0.25, 0.0753, 0.4722], ["O", "4b", 0.25, 0.6781, 0.478], ["O", "8c", 0.0649, 0.6282, 0.1633], ["O", "8c", 0.065, 0.6316, 0.7908]]}}, "notes_on_the_results": {"notes": ["Through its 6 O, Mo shares corners with 2 Mo (Mo–O–Mo 139°) and 4 Sb. Through its 6 O, Sb shares corners with 4 Mo and 2 Sb (Sb–O–Sb 134°). That count leaves out Cs.", "The relaxed crystal is itself among the listed phases, one built by analogy with a form of RbMoSbO₆.", "No moments survive from a start with parallel spins.", "The band gap is indirect, from a point near k = (0.55, 0, 0) to the zone-boundary point k = (0.5, 0.5, 0). The least direct gap lies at a point near k = (0.56, 0, 0). Here k is in the reciprocal axes of the conventional cell."]}, "run_times": {"relaxation_and_ground_state": ["The learned potential PET-MAD, first guess at the structure, which DFT may not use (18 atoms): 12 s on 4 vCPUs (Intel Xeon).", "r²SCAN single point, 3 runs (18 atoms): from 6 s (3×3×3 k-mesh) to 15 s (144 k-points) on 4 vCPUs (AMD EPYC), summing to 35 s.", "r²SCAN relaxation (18 atoms, 45 k-points, 7 steps): 9 s on 16 vCPUs (AMD EPYC).", "r²SCAN single point with band energies (18 atoms, 45 k-points, bands at 56 k-points): 7 s on 16 vCPUs (AMD EPYC).", "r²SCAN single point with band energies (18 atoms, 45 k-points, bands at 23 k-points): 16 s on 4 vCPUs (AMD EPYC).", "r²SCAN+SOC single point with band energies (18 atoms, 3×3×3 k-mesh, bands at 12 k-points): 12 s on 16 vCPUs (AMD EPYC).", "Together these used 12 vCPU-minutes."]}}